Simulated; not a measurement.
{"formula": "Sc4Cu3Ga", "space_group": "R-3m", "property": "electric field gradients and quadrupole couplings", "method": {"name": "r²SCAN", "program": "dft", "known_error": "In our tests on 74 crystals, 83 quadrupole couplings of various elements lay typically 10% from the measured ones, and within 25% four times in five, though small ones can be far off."}, "notes": ["The gradients are for atoms at rest. Vzz is the tensor's principal value of largest size. A coupling is the size of eQVzz/h, for the isotope's tabulated quadrupole moment Q (Stone, IAEA, INDC(NDS)-0833, 2021). A site's number counts its element's sites in the structure's order."], "caution": "Some of these results are doubtful; see the notes after them.", "values": {"sites": {"Sc1": {"Vzz_1e21_V_per_m2": -0.15, "asymmetry": 0.0, "isotope": "45Sc", "quadrupole_coupling_size_MHz": 0.807, "highest_NQR_line_MHz": 0.173}, "Sc2": {"Vzz_1e21_V_per_m2": 0.03}, "Cu1": {"Vzz_1e21_V_per_m2": 0.29, "asymmetry": 0.0, "Vzz_axis": "along c (towards a neighbouring Sc)", "isotope": "63Cu", "quadrupole_coupling_size_MHz": 1.52, "highest_NQR_line_MHz": 0.76}, "Cu2": {"Vzz_1e21_V_per_m2": 0.03}, "Ga": {"Vzz_1e21_V_per_m2": -0.79, "asymmetry": 0.0, "isotope": "69Ga", "quadrupole_coupling_size_MHz": 3.29, "highest_NQR_line_MHz": 1.64}}}, "structure": {"cell": {"a": 4.616, "c": 22.637}, "sites": [["Sc", "6c", 0, 0, 0.1223], ["Sc", "6c", 0, 0, 0.3726], ["Cu", "3a", 0, 0, 0], ["Cu", "6c", 0, 0, 0.2486], ["Ga", "3b", 0, 0, 0.5]], "relaxed_in": "r²SCAN", "starting_structure": "a calculated one from the Alexandria database"}, "ground_state": {"method": "r²SCAN", "program": "dft", "energy_above_hull_meV_per_atom": 6, "magnetic_order": "none"}, "notes_on_the_results": {"notes": ["At Cu1, a coarser mesh of k-points changes the gradient by 5%.", "At Cu2, a coarser mesh of k-points changes the gradient by 33%.", "By Löwdin's projections, Cu1's d orbitals hold 9.68 electrons, and dxy + dx²−y² − (dxz + dyz)/2 − dz² is 0.00, with z along the axis of Vzz; Cu2's d orbitals hold 9.69 electrons, and dxy + dx²−y² − (dxz + dyz)/2 − dz² is 0.00, with z along the axis of Vzz. These counts move charge from anions to cations, so they compare only between sites with like neighbours, and to about 0.03 electron. A positive imbalance makes Vzz more positive, but uneven p orbitals, which aren't counted, often outweigh it.", "At Sc1, Sc2 and Ga, a coarser mesh of k-points may change the gradient by up to a quarter, or by 0.04 × 10²¹ V/m² where it is small.", "At Sc2 the asymmetry comes out as 0.00, and 45Sc's coupling and highest NQR line as 0.165 and 0.035 MHz. Only Vzz is given as a value, and it shows only that the gradient is near zero, since in a metal so small a one may be mostly the k-mesh's noise.", "At Cu2 the asymmetry comes out as 0.00, with Vzz along c (towards a neighbouring Sc), and 63Cu's coupling and highest NQR line as 0.161 and 0.081 MHz. Only Vzz is given as a value, and it shows only that the gradient is near zero, since in a metal so small a one may be mostly the k-mesh's noise."]}, "run_times": {"this_property": ["r²SCAN single point with electric field gradients (8 atoms, 2,916 k-points): 17 s on 16 vCPUs (AMD EPYC).", "r²SCAN single point with electric field gradients (8 atoms, 1,372 k-points): 28 s on 4 vCPUs (AMD EPYC).", "r²SCAN single point (8 atoms, 864 k-points): 31 s on 4 vCPUs (AMD EPYC).", "Together these used 8.5 vCPU-minutes."]}}